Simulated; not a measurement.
{"material": "amorphous Sb₃₈Ge₂₃S₃₉", "family": "selector and phase-change alloys", "design": {"base": "Sb", "second": "Ge", "second_percent": 23, "third": "S", "third_percent": 39, "fourth": null, "fourth_percent": 0}, "nominal_atomic_percent": {"Ge": 23.0, "S": 39.0, "Sb": 38.0}, "method": "One cell of this glass, which learned potentials quenched from the melt and DFT then relaxed. One cell's values scatter about the glass's. The melts were cooled under a load, which was chosen to bring six trial glasses near their measured densities. So fast a quench leaves more disorder than a real glass has, and the composition may really crystallise or unmix. VASP then calculated the cells in r²SCAN+rVV10 at one k-point, without spin. A cell counts as relaxed if no force is over 0.15 eV/Å. A learned potential proposes how the ions follow a strain or a field, and directions in which it slides are pinned. That can leave one cell's modulus a fifth too high. The moduli are Voigt's averages, an upper bound. Neighbours are counted within 0.4 Å of the sum of their covalent radii but not across four-membered rings, and their means are over the atoms. The mean bond length averages each kind of bond's median. The formation energy is from the elements' crystals and molecules, whose runs had their own cutoff and k-meshes, with no correction. The electrons' responses are plain r²SCAN's. The spectrum is of independent electrons on a finer mesh, with the empty bands raised by HSE06's shift. Tauc's line is fitted where α is 100,000 to 400,000 per cm. The index is at 1550 nm, from that spectrum alone. The index leaves out the defects' absorption, below the Tauc gap or under 0.25 eV in r²SCAN. A nearly gapless cell's index can be a fifth from the others'.", "check_against_measurements": {"summary": "Against measurements on chalcogenide films and glasses, this method's mean error, and its root-mean-square error in a change, were: density 3% low and 4% (32 cases, and 1 with no value); Young's modulus 14% low and 20% (32 cases); index 7% high and 11% (18 cases); dielectric constant κ 4% high and 24% (8 cases, and 2 with no value); Tauc gap 22% low and 29% (27 cases). Over amorphous materials of all sorts, they were 1% high and 2% for 50 bond lengths, and 1% high and 13% for 53 coordination numbers. Between like materials the Tauc gap did no better than predicting no change. There were too few cases to judge dielectric constant κ. No formation energy or thermal conductivity was compared.", "properties": {"density": {"bar": "met", "least_change_taken_as_resolved": "10%"}, "Young's modulus": {"bar": "missed, with an error in a change of 20%, against a bar of 13% and 44% for predicting no change", "least_change_taken_as_resolved": "22%"}, "refractive index": {"bar": "missed, with an error in a change of 11%, against a bar of 3.5% and 22% for predicting no change", "least_change_taken_as_resolved": "13%"}, "mean bond length": {"bar": "missed, with an error in a change of 2.7% among films, against a bar of 2% and 22% for predicting no change", "least_change_taken_as_resolved": "4%"}, "mean coordination number": {"bar": "missed, with an error in a change of 13% (15% among films), against a bar of 10% and 69% for predicting no change", "least_change_taken_as_resolved": "17%"}}, "failed": {"Tauc gap, between like materials": "an error in a change of 29%, against a bar of 9% and 24% for predicting no change"}}, "atoms_in_the_cell": {"Ge": 23, "S": 39, "Sb": 38}, "density_g_per_cm3": 4.617, "youngs_modulus_gpa": 29.725, "mean_coordination": 2.84, "mean_bond_length_angstrom": 2.551, "formation_energy_ev_per_atom": -0.077, "static_dielectric_constant": 22.912, "refractive_index": 4.032, "tauc_gap_ev": 0.822, "bulk_modulus_gpa": 22.44, "shear_modulus_gpa": 11.618, "electronic_dielectric_constant": 15.46, "hse06_gap_between_levels_at_gamma_ev": 0.681, "failures": [], "structure_from_the_learned_potential": {"cubic_cell_side_angstrom": 13.886, "positions_angstrom": {"Ge": [[0.59, 6.879, 8.643], [2.126, 8.209, 5.906], [4.512, 6.014, 0.146], [6.919, 11.522, 9.804], [4.106, 1.08, 0.828], [2.637, 10.025, 7.706], [4.494, 11.573, 2.404], [8.269, 10.238, 13.214], [3.6, 8.123, 2.838], [7.483, 13.026, 3.071], [4.31, 11.789, 11.936], [9.883, 11.376, 10.268], [7.601, 2.149, 6.462], [12.562, 7.206, 1.343], [2.277, 5.098, 0.845], [0.45, 3.869, 3.66], [5.798, 3.762, 5.758], [2.496, 4.849, 6.82], [3.824, 0.255, 12.454], [5.062, 10.927, 4.748], [13.1, 10.224, 8.977], [6.061, 2.095, 2.045], [11.919, 9.452, 12.37]], "S": [[10.639, 5.65, 7.324], [9.308, 0.031, 2.161], [7.029, 9.893, 8.163], [12.527, 5.448, 13.782], [10.721, 8.446, 0.598], [0.45, 8.309, 0.364], [0.485, 11.205, 7.477], [3.374, 6.302, 5.393], [9.253, 12.348, 12.584], [0.417, 1.507, 6.309], [3.495, 11.61, 6.187], [9.113, 2.706, 4.858], [3.673, 9.881, 1.238], [3.054, 13.257, 1.946], [5.236, 8.752, 4.466], [12.819, 10.014, 2.957], [2.682, 6.107, 8.769], [11.18, 9.545, 8.071], [13.595, 0.153, 2.825], [4.54, 11.824, 9.614], [12.26, 11.475, 13.817], [2.386, 2.575, 3.523], [6.435, 12.025, 1.332], [1.154, 5.772, 2.679], [6.077, 0.707, 3.825], [2.2, 10.956, 12.09], [12.358, 11.514, 10.642], [0.937, 3.098, 12.196], [10.239, 4.474, 11.142], [0.059, 7.222, 6.507], [12.478, 1.689, 9.758], [3.958, 3.121, 6.951], [3.878, 7.104, 12.127], [5.118, 3.926, 13.361], [0.38, 8.592, 10.048], [13.339, 5.137, 9.449], [6.153, 10.303, 11.888], [9.614, 9.294, 11.43], [1.745, 9.077, 3.891]], "Sb": [[9.101, 7.556, 7.161], [8.862, 0.929, 10.265], [1.83, 2.482, 0.863], [5.184, 4.353, 3.21], [2.082, 2.814, 9.983], [12.537, 2.35, 2.295], [10.175, 13.187, 7.67], [6.043, 7.359, 10.947], [11.165, 6.244, 9.66], [11.039, 2.168, 11.656], [11.345, 1.541, 4.859], [0.808, 5.639, 12.573], [7.279, 0.004, 12.447], [4.75, 1.884, 10.624], [6.534, 7.577, 1.038], [8.378, 1.806, 0.574], [0.579, 10.636, 1.154], [13.857, 3.978, 6.282], [4.074, 0.113, 8.436], [6.592, 6.07, 7.09], [1.315, 13.293, 12.114], [1.26, 0.127, 9.294], [12.061, 10.026, 5.671], [11.028, 2.097, 7.771], [7.71, 11.424, 5.161], [6.041, 4.747, 9.672], [7.409, 6.162, 3.385], [8.665, 6.272, 13.474], [8.477, 3.297, 8.715], [7.364, 4.0, 12.355], [9.857, 8.463, 4.433], [9.507, 4.777, 1.997], [1.596, 0.393, 4.4], [5.114, 8.323, 8.321], [11.516, 6.201, 3.615], [10.684, 12.497, 4.9], [10.765, 10.642, 1.792], [7.362, 13.432, 7.194]]}}, "structure_relaxed_by_dft": {"cubic_cell_side_angstrom": 13.949, "positions_angstrom": {"Ge": [[0.621, 6.871, 8.7], [2.153, 8.169, 5.923], [4.527, 6.069, 0.051], [6.913, 11.491, 9.844], [4.084, 1.089, 0.78], [2.689, 10.044, 7.643], [4.496, 11.641, 2.383], [8.393, 10.044, 13.115], [3.52, 8.153, 2.86], [7.481, 13.064, 3.05], [4.264, 11.916, 11.811], [10.044, 11.523, 10.478], [7.715, 2.078, 6.477], [12.975, 7.246, 1.964], [2.318, 5.118, 0.838], [0.461, 3.881, 3.65], [5.876, 3.726, 5.885], [2.522, 4.845, 6.862], [3.778, 0.29, 12.446], [5.1, 10.977, 4.732], [13.211, 10.267, 8.953], [6.01, 2.058, 2.077], [12.251, 9.071, 12.889]], "S": [[10.726, 5.586, 7.53], [9.277, 0.098, 2.16], [6.998, 9.866, 8.167], [12.592, 5.596, 0.247], [10.89, 8.629, 0.951], [0.488, 8.586, 0.002], [0.558, 11.171, 7.409], [3.457, 6.281, 5.452], [9.257, 12.322, 12.881], [0.262, 1.485, 6.214], [3.465, 11.66, 6.093], [8.895, 2.63, 4.624], [3.579, 9.932, 1.252], [3.046, 13.325, 1.909], [5.198, 8.786, 4.462], [13.189, 10.698, 2.916], [2.718, 6.109, 8.812], [11.33, 9.602, 7.945], [13.48, 0.288, 2.551], [4.54, 11.956, 9.515], [12.386, 11.444, 13.615], [2.331, 2.484, 3.512], [6.45, 12.053, 1.301], [1.323, 5.794, 2.776], [5.991, 0.61, 3.816], [2.154, 11.106, 11.991], [12.547, 11.598, 10.561], [0.935, 3.145, 12.285], [10.417, 4.525, 11.408], [0.102, 7.168, 6.545], [12.559, 1.729, 10.065], [4.012, 3.155, 7.089], [3.728, 7.168, 12.166], [5.283, 4.027, 13.316], [0.411, 8.62, 10.044], [13.451, 5.139, 9.566], [6.002, 10.432, 11.906], [9.51, 9.362, 11.223], [1.643, 9.015, 3.94]], "Sb": [[9.226, 7.554, 7.389], [9.005, 0.836, 10.435], [1.78, 2.512, 0.831], [5.14, 4.289, 3.322], [2.082, 2.887, 10.068], [12.421, 2.519, 2.303], [10.284, 13.14, 7.76], [5.871, 7.507, 10.96], [11.285, 6.269, 9.837], [11.1, 2.151, 11.927], [11.178, 1.68, 4.824], [0.643, 5.761, 12.792], [7.293, 13.86, 12.559], [4.784, 1.907, 10.658], [6.456, 7.654, 1.04], [8.311, 1.8, 0.609], [0.774, 10.856, 0.845], [13.913, 3.993, 6.282], [4.093, 0.217, 8.418], [6.723, 6.048, 7.229], [1.243, 13.436, 12.036], [1.269, 0.215, 9.262], [12.136, 9.911, 5.546], [11.309, 1.975, 7.851], [7.838, 11.446, 5.118], [6.122, 4.868, 9.83], [7.296, 6.166, 3.373], [8.696, 6.525, 13.58], [8.807, 3.141, 8.722], [7.577, 4.171, 12.334], [9.811, 8.273, 4.598], [9.421, 4.844, 1.988], [1.318, 0.334, 4.252], [5.07, 8.314, 8.246], [11.262, 5.893, 3.9], [10.716, 12.51, 4.959], [11.078, 10.968, 1.73], [7.454, 13.427, 7.198]]}}, "run_times": ["melt and quench on a learned NEP in LAMMPS, and an anneal on PET-MAD-S 1.6, 6 runs (100 atoms): 1,055 to 1,118 s each on 4 vCPUs (AMD EPYC).", "r²SCAN+rVV10 relaxation in VASP, 6 runs (100 atoms): 286 to 1,461 s each on 16 vCPUs (AMD EPYC, Intel Xeon).", "r²SCAN response to a field in VASP, 3 runs (100 atoms): 1,315 to 5,783 s each on 16 vCPUs (AMD EPYC, Intel Xeon).", "r²SCAN+rVV10 elastic constants in VASP, 6 runs (100 atoms): 587 to 1,188 s each on 16 vCPUs (AMD EPYC, Intel Xeon).", "HSE06 levels in VASP, 4 runs (100 atoms): 130 to 217 s each on 16 vCPUs (AMD EPYC, Intel Xeon).", "r²SCAN optical spectrum in VASP, 4 runs (100 atoms): 365 to 644 s each on 16 vCPUs (AMD EPYC, Intel Xeon).", "r²SCAN response to a field in VASP, with no result: 106 s on 16 vCPUs (AMD EPYC).", "r²SCAN+rVV10 force constants in VASP, 2 runs (100 atoms): 745 to 936 s each on 16 vCPUs (AMD EPYC, Intel Xeon)."]}